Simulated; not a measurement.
{"formula": "Ti3Pt4Bi2Sb2", "space_group": "I-42m", "property": "surface energy and band edges", "of": {"face": "(1 0 1)", "termination": "half a plane of Bi, with Pt at 0.75 Å beneath it as cut"}, "method": {"name": "r²SCAN on a slab, with HSE06 for the band edges that are marked so", "program": "dft", "known_error": "In our tests on ten faces, ionisation energies were on average 0.4 eV off in HSE06 and 0.8 in r²SCAN, and up to 1.1 and 1.7 too low (MgO), and seven faces' affinities 0.3 and 0.4 eV off on average, and up to 0.9 and 1.2; the surface energy is untested."}, "notes": ["The band edges are the crystal's own, and leave out the face's states in the gap.", "The cut leaves half of one plane on each side, and a face that ends in a whole plane can have very different values.", "The slab is bare and stoichiometric. A learned potential (PET-OMat) chose its cut and starting positions, from which r²SCAN relaxed it, with its middle held. A reconstruction may have been missed."], "caution": "The crystal's structure or ground state is in some doubt; see the notes after the results.", "values": {"surface_energy_J_per_m2": 1.33, "ionisation_energy_eV": 4.52, "electron_affinity_eV": 3.82, "ionisation_energy_hse06_eV": 4.62, "electron_affinity_hse06_eV": 3.66, "gap_at_face_eV": 0.21, "filled_surface_states_above_valence_top_eV": 0.17, "empty_surface_states_below_conduction_bottom_eV": 0.31, "tensile_surface_stress_averaged_over_directions_N_per_m": 1.4, "outer_atoms_move_out_from_slab_middle_A": {"Bi": -0.12}}, "structure": {"cell": {"a": 6.258, "c": 12.417}, "sites": [["Ti", "2a", 0, 0, 0], ["Ti", "4d", 0, 0.5, 0.25], ["Pt", "8i", 0.2304, 0.2304, 0.1356], ["Bi", "4c", 0, 0.5, 0], ["Sb", "4e", 0, 0, 0.2688]], "relaxed_in": "r²SCAN", "starting_structure": "a calculated one from the Open Quantum Materials Database", "slab": {"atoms": 66, "thickness_A": 16.8, "surface_cell": {"a": 6.26, "b": 13.9, "gamma": 90.0}}}, "ground_state": {"method": "r²SCAN", "program": "dft", "energy_above_hull_meV_per_atom": 16, "magnetic_order": "none"}, "notes_on_the_results": {"notes": ["The cut breaks 4.6 Pt–Bi (2.79 Å), 4.6 Pt–Sb (2.67 Å), 4.6 Ti–Bi (3.10 to 3.13 Å), 4.6 Ti–Pt (2.64 Å) and 4.6 Ti–Sb (3.14 Å) bonds per nm², for the two new faces together.", "The values leave out spin–orbit coupling, which takes the crystal's gap from 0.70 to 0.66 eV, and can move both band edges.", "Another cut of this face gives 1.33 J/m², as the mean of its two sides.", "Another cut of this face gives 1.32 J/m², as the mean of its two sides.", "The remaining notes are on the crystal's structure and ground state.", "Without spin–orbit coupling, a narrow gap in r²SCAN of a compound of Sb, Te, Hg or Tl can be too wide as well as too narrow."]}, "run_times": {"this_property": ["The learned potential PET-OMat, first guess at the structure, which DFT may not use (11 atoms): 13 s on 4 vCPUs (AMD EPYC).", "The learned potential PET-OMat, screening and relaxations of candidate slabs, 3 runs (at most 128 atoms): from 35 s (1 face) to 4.8 min (12 faces) on 16 vCPUs, summing to 6.7 min.", "r²SCAN single point, 32 runs: from 24 s (22 atoms, 12 k-points, cell with vacuum) to 10 min (66 atoms, 45 k-points, cell with vacuum) on 16 vCPUs (Intel Xeon), summing to 67 min.", "r²SCAN single point, 5 runs: from 26 s (11 atoms, 128 k-points) to 98 s (22 atoms, 105 k-points) on 4 vCPUs (Intel Xeon), summing to 4.7 min.", "r²SCAN relaxation in a fixed cell, 16 runs (cell with vacuum): from 44 s (22 atoms, 12 k-points, 6 steps) to 6.5 min (66 atoms, 18 k-points, 4 steps) on 16 vCPUs (Intel Xeon), summing to 39 min.", "HSE06 single point with band energies (11 atoms, 75 k-points, bands at 6 k-points): 65 s on 16 vCPUs (Intel Xeon).", "r²SCAN single point with band energies (11 atoms, 75 k-points, bands at 1 k-point): 15 s on 4 vCPUs (Intel Xeon).", "r²SCAN single point with band energies, 3 runs (66 atoms, cell with vacuum): from 4.7 min (15 k-points, bands at 14 k-points) to 10 min (45 k-points, bands at 17 k-points) on 16 vCPUs (Intel Xeon), summing to 20 min.", "HSE06 single point, 6 runs (cell with vacuum): from 3.5 min (22 atoms, 12 k-points) to 12 min (44 atoms, 8 k-points) on 16 vCPUs (Intel Xeon), summing to 51 min.", "Together these used 50 vCPU-hours.", "These runs were for 7 cuts of its faces together."]}}